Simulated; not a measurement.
{"formula": "PbCd(CO3)2", "space_group": "R-3", "property": "orbital make-up of the electronic states", "method": {"name": "r²SCAN, with Löwdin's projections of the states", "program": "our DFT code", "known_error": "In our tests on 61 crystals, our DFT code and VASP agreed within 0.05 eV on a centre and 1 point on a share nine times in ten, but another choice of orbitals often changes a share by 10 to 60% of itself, and typically moves a centre by 0.1 eV, or by 0.3 for an early metal's d and 0.7 for a metal's p."}, "notes": ["Our DFT code projects the states on free atoms' orbitals, made orthogonal by Löwdin's method, and our own script averages over energy, so counts and shares are approximate.", "A shell's centre is the mean energy of the middle 80% of its filled states, over all its element's atoms, and its marks are the means around their 10% and 90% points. Its count includes its share of the bonds, so a formally empty shell has one too.", "What a shell has below the lowest energy that is counted, as in the 2s bands of N, O and F, is left out, so its count can be short.", "In our tests against measurement (in arXiv:1505.05245 and arXiv:2007.11150), r²SCAN put the d states of Zn and Cd 1.6 to 3.2 eV too high.", "Energies are from the valence-band top, and states are counted down to −12 eV, or −17 for Pb 6s and Cd 4d. A shell may have gaps between its marks, so its centre is a mean and needn't be a level. Weight in a distant band can pull a mark far out, and the centre too.", "The shares of the highest filled and the lowest empty state are means over any states that are degenerate with them. Those within 0.3 eV can differ, since a flatter band nearby can outweigh that state.", "These states are calculated without spin–orbit coupling, which would split Pb 6p.", "The remaining notes are on the crystal's structure and ground state.", "The gap in r²SCAN is typically 20 to 30% too narrow, by our tests.", "With spin–orbit coupling a gap in r²SCAN is usually too narrow, so it needn't be nearer the real one than the gap without."], "caution": "Some of these results are doubtful; see the notes after them.", "structure": {"cell": {"a": 5.103, "c": 17.366}, "sites": [["Pb", "3a", 0, 0, 0], ["Cd", "3b", 0, 0, 0.5], ["C", "6c", 0, 0, 0.2436], ["O", "18f", 0.031, 0.2663, 0.2447]], "relaxed_in": "r²SCAN", "starting_structure": "a calculated one, made by putting other elements into a structure from the Materials Project or the Crystallography Open Database and relaxing it with the learned potential PET-OMat"}, "values": {"filled_shells": {"Pb 6s": {"electrons_per_atom": 2.0, "centre_eV": -5.29, "lower_mark_eV": -8.5, "upper_mark_eV": -0.4}, "Pb 6p": {"electrons_per_atom": 0.8, "centre_eV": -4.15, "lower_mark_eV": -8.1, "upper_mark_eV": -1.6}, "Cd 4d": {"electrons_per_atom": 10.0, "centre_eV": -6.39, "lower_mark_eV": -7.7, "upper_mark_eV": -4.6}, "C 2p": {"electrons_per_atom": 1.4, "centre_eV": -6.27, "lower_mark_eV": -7.5, "upper_mark_eV": -4.6}, "O 2p": {"electrons_per_atom": 4.8, "centre_eV": -3.52, "lower_mark_eV": -7.8, "upper_mark_eV": -0.7}}, "shares_within_0.3_eV_of_the_valence_band_top_percent": {"O 2p": 83, "Pb 6s": 12, "Cd 4d": 2, "the rest": 2}, "shares_within_0.3_eV_of_the_conduction_band_bottom_percent": {"Pb 6p": 16, "C 2p": 13, "O 2p": 7, "the rest": 64}, "shares_of_the_highest_filled_state_percent": {"O 2p": 83, "Pb 6s": 13, "Cd 4d": 2, "the rest": 1}, "shares_of_the_lowest_empty_state_percent": {"Pb 6p": 20, "C 2p": 12, "O 2p": 3, "the rest": 65}}, "ground_state": {"method": "r²SCAN", "program": "our DFT code", "energy_above_hull_meV_per_atom": 17, "magnetic_order": "none"}, "notes_on_the_results": {"notes": ["The rest of the states lies in shells that aren't named, such as most elements' outer s, or in no orbital, as between the atoms. At the conduction-band bottom it is so large that the named shells are a poor description. Most metals' empty p shells aren't projected on, so their neighbours' counts and shares take in part of that weight."]}, "run_times": {"this_property": ["Our DFT code, r²SCAN single point with density of states (10 atoms, 6×6×6 k-mesh, 13×13×13 k-mesh for the density of states): 29 s on 16 vCPUs (Intel Xeon)."]}}